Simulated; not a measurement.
{"formula": "K2S", "space_group": "P6_3/mmc", "property": "relaxed structure and formation energy", "method": {"name": "r²SCAN+rVV10", "program": "dft", "known_error": "On compounds with a large volume per atom in our tests, it missed measured formation enthalpies by 0.06 eV per atom and volumes by 1.7% on average. Its competing phases and elements may have used one too. Put on one zero, their energies agreed within 0.13 meV per atom in nine of ten, but about one magnetic run in fifty ended in another state."}, "notes": ["A learned potential took the relaxation's first steps, and DFT finished it. No distortion of lower symmetry was looked for, except any that an order of spins or orbitals brings, so the crystal may be unstable against one.", "The hull is built from a list of measured and predicted phases of these elements, in the same method. Most of those were relaxed by a learned potential and then loosely by DFT, which in a few left the potential's cell as it was.", "A label such as K1 counts that element's sites, in the structure's order.", "The formation energy is relative to bcc K and orthorhombic S₈.", "A real form can lie above another if it is made at high pressure or temperature. DFT can also misrank two forms, as r²SCAN puts rutile above anatase, and hcp Co above bcc.", "The gap in r²SCAN+rVV10 is typically 20 to 30% too narrow, by our tests."], "structure": {"cell": {"a": 5.24, "c": 6.962}, "sites": [["K", "2a", 0, 0, 0], ["K", "2c", "1/3", "2/3", 0.25], ["S", "2d", "1/3", "2/3", 0.75]], "relaxed_in": "r²SCAN+rVV10", "before_relaxation": {"source": "a calculated one from the Materials Project", "space_group": "P6_3/mmc", "cell": {"a": 5.303, "c": 7.294}, "sites": [["K", "2a", 0, 0, 0], ["K", "2c", "1/3", "2/3", 0.25], ["S", "2d", "1/3", "2/3", 0.75]]}}, "values": {"formation_energy_eV_per_atom": -1.229, "energy_above_hull_meV_per_atom": 41, "cohesive_energy_eV_per_atom": 2.87, "band_gap_eV": 2.84, "gap_is_direct": true, "least_direct_gap_eV": 2.84, "density_g_per_cm3": 2.21, "volume_Å3_per_atom": 27.59, "magnetic_order": "none", "dimensions_of_bonding": 3, "is_polar": false, "nearest_neighbours_Å": {"K–S": 3.03, "K–K": 3.48}, "neighbours": {"K1": "8 K (2 at 3.48 and 6 at 3.49 Å) and 6 S at 3.49 Å [KS₆ octahedron, angles 83 to 97°]", "K2": "5 S (3 at 3.03 and 2 at 3.48 Å) and 6 K at 3.49 Å [KS₅ trigonal bipyramid]", "S": "11 K (3 at 3.03, 2 at 3.48 and 6 at 3.49 Å)"}, "lowest_mixture_of_other_formulas": [{"formula": "K5S3", "space_group": "I4/m", "share_of_atoms": 0.889, "formation_energy_eV_per_atom": -1.234, "structure_is_by_analogy": true}, {"formula": "K", "share_of_atoms": 0.111}], "energy_above_that_mixture_meV_per_atom": -132}, "measured": ["Measured on K2S (Fm-3m): cohesive energy 2.89 eV per atom (heats of formation).", "Measured on K2S (Fm-3m): cohesive energy 199.9 kcal/mol (experimental atomization energy per formula unit).", "Measured on K2S (fluorite, Fm-3m): density 1.81 g/cm³ (pycnometric).", "Measured on K2S (Fm-3m): density 1.74 g/cm³.", "Measured on K2S (C1 (antifluorite), Fm-3m): density 1.805 g/cm³.", "Measured on K2S (Fm-3m): formation enthalpy -91 kcal/mol (298 K).", "Measured on K2S (Fm-3m): formation enthalpy -380.7 kJ/mol, or -1.315 eV/atom (298 K).", "Measured on K2S (Fm-3m): formation enthalpy -380.7 kJ/mol (298 K).", "Measured on K2S (Fm-3m): volume 33.65 Å³/atom (diffraction)."], "notes_on_the_results": {"notes": ["The crystal lies 41 meV per atom above another structure of this formula, a measured one (COD 1011375) in space group Fm-3m. That structure has a formation energy of −1.270 eV per atom and 33.6 Å³ per atom, and is listed with 3 atoms in its primitive cell. On its own mesh of k-points, that structure's gap is 2.7 eV in r²SCAN+rVV10.", "The relaxed crystal is itself among the listed phases, one from the Materials Project, and the Materials Project or the COD lists a sample in its space group.", "No moments survive from a start with parallel spins.", "The band gap is direct, at Γ."]}, "run_times": {"relaxation_and_ground_state": ["r²SCAN+rVV10 single point, 2 runs (6 atoms): 7 s (294 k-points) and 8 s (100 k-points, spin-polarised) on 4 vCPUs (AMD EPYC).", "r²SCAN+rVV10 relaxation (6 atoms, 100 k-points, 4 steps): 7 s on 4 vCPUs (AMD EPYC).", "r²SCAN+rVV10 single point with band energies, 2 runs (6 atoms, 100 k-points): 6 s (bands at 3 k-points) and 8 s (bands at 48 k-points) on 4 vCPUs (AMD EPYC).", "Together these used 2.4 vCPU-minutes."]}}